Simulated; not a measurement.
{"formula": "NaGe", "space_group": "P2_1/c", "property": "band gap", "method": {"name": "HSE06, without phonons or spin–orbit coupling, but for the values that name the coupling", "program": "dft", "known_error": "In our tests on 150 semiconductors to which it gave 1 to 4 eV, HSE06 missed the measured gap by 0.3 eV on average, and was up to about 1 eV too narrow in ionic ones."}, "values": {"band_gap_eV": 1.24, "gap_type": "direct", "valence_top_at": "Γ", "conduction_bottom_at": "Γ", "least_direct_gap_eV": 1.24, "band_gap_with_spin_orbit_eV": 1.24}, "structure": {"cell": {"a": 11.763, "b": 6.643, "c": 11.418, "beta": 115.79}, "sites": [["Na", "4e", 0.0931, 0.0697, 0.2332], ["Na", "4e", 0.1409, 0.6446, 0.0502], ["Na", "4e", 0.3955, 0.6874, 0.8969], ["Na", "4e", 0.394, 0.163, 0.7637], ["Ge", "4e", 0.1248, 0.1824, 0.9938], ["Ge", "4e", 0.1946, 0.516, 0.3463], ["Ge", "4e", 0.3261, 0.5329, 0.595], ["Ge", "4e", 0.3225, 0.2073, 0.4753]], "relaxed_in": "r²SCAN", "starting_structure": "a calculated one from the Materials Project"}, "ground_state": {"method": "r²SCAN", "program": "dft", "energy_above_hull_meV_per_atom": 0, "band_gap_eV": 1.14, "magnetic_order": "none"}, "notes_on_the_results": {"notes": ["Spin–orbit coupling doesn't change the gap in r²SCAN on this structure, and so is taken not to change HSE06's."]}, "run_times": {"this_property": ["HSE06 single point with band energies (32 atoms, 12 k-points, bands at 9 k-points): 42 s on 32 vCPUs (AMD EPYC).", "r²SCAN+SOC single point with band energies (32 atoms, 12 k-points, with a search for the band edges over many further k-points): 40 s on 16 vCPUs (AMD EPYC).", "Together these used 33 vCPU-minutes.", "Of these, the runs added for a study of the band edges with spin–orbit coupling (methods run: r²SCAN+SOC) used 11 vCPU-minutes.", "A calculation may also rest on runs that weren't added for it."]}}